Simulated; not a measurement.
{"formula": "CeFe3B2", "space_group": "Cmmm", "property": "Mössbauer parameters", "of": {"nucleus": "57Fe"}, "method": {"name": "r²SCAN", "program": "dft"}, "notes": ["The parameters are for atoms at rest. Velocities are for the γ ray of 14.41 keV. The splitting has the sign of eQVzz, for the excited level's tabulated quadrupole moment Q of +160 mb (Stone, IAEA, INDC(NDS)-0833, 2021). A site's number counts its element's sites in the structure's order.", "The isomer shift is against α-iron, at room temperature, from the density at the nucleus by a straight line that is fitted to the measured shifts of 37 sites. A negative field opposes the moment. The field's orbital and dipolar parts are left out. It isn't given as a value for a metal that is under two thirds Fe or has a platinum metal, since in our tests it was 8 to 20 T too small in FeNi, FePt and FeRh, so a small one can even have the wrong sign.", "Spin–orbit coupling is left out, which can move the gradients at and beside Ce. In our tests it moved some heavy elements' by next to nothing, and Bi's in Bi₂Se₃ by over half.", "The gradients are those of the magnetic state, whose order, uneven filling of the orbitals or slight distortion can give a site a gradient or an asymmetry that the structure's symmetry forbids.", "The remaining notes are on the crystal's structure and ground state.", "r²SCAN leaves the 4f electron of trivalent Ce at the Fermi level, which can make an insulator a metal. A partly filled 4f shell has several states in r²SCAN, and a calculation can end in one that is up to 0.1 eV per atom above the lowest. r²SCAN puts the magnetic metals Cr, Fe and Co too low in energy beside many of their compounds, so one that has been made can seem unstable, most of all where that element is among its competing phases.", "r²SCAN can give a metal moments that are too large, or that the real one lacks, and can choose the wrong order."], "structure": {"cell": {"a": 4.984, "b": 9.406, "c": 2.954}, "sites": [["Ce", "2a", 0, 0, 0], ["Fe", "2c", 0.5, 0, 0.5], ["Fe", "4f", 0.25, 0.25, 0.5], ["B", "4i", 0, 0.3413, 0]], "relaxed_in": "r²SCAN", "starting_structure": "a calculated one, made by putting other elements into a structure from the Materials Project or the Crystallography Open Database and relaxing it with the learned potential PET-OMat"}, "values": {"sites": {"Fe1": {"isomer_shift_mm_per_s": -0.01, "quadrupole_splitting_mm_per_s": 0.39, "Vzz_1e21_V_per_m2": 2.26, "asymmetry": 0.45, "Vzz_axis": "along a", "contact_hyperfine_field_T": null, "spin_moment_in_atomic_sphere_μB": 0.99}, "Fe2": {"isomer_shift_mm_per_s": -0.04, "quadrupole_splitting_mm_per_s": -1.17, "Vzz_1e21_V_per_m2": -6.9, "asymmetry": 0.31, "Vzz_axis": "at 44° to its shortest bond (to B)", "contact_hyperfine_field_T": null, "spin_moment_in_atomic_sphere_μB": 1.98}}, "mean_isomer_shift_mm_per_s": -0.03}, "ground_state": {"method": "r²SCAN", "program": "dft", "energy_above_hull_meV_per_atom": 100, "magnetic_order": "ferrimagnetic"}, "notes_on_the_results": {"notes": ["At Fe1 the calculation gives a contact hyperfine field of +1.8 T.", "At Fe2 the calculation gives a contact hyperfine field of −3.5 T.", "By Löwdin's projections, Fe1's d orbitals hold 6.87 electrons, and dxy + dx²−y² − (dxz + dyz)/2 − dz² is −0.23, with z along the axis of Vzz; Fe2's d orbitals hold 6.70 electrons, and dxy + dx²−y² − (dxz + dyz)/2 − dz² is −0.09, with z along the axis of Vzz. These counts move charge from anions to cations, so they compare only between sites with like neighbours, and to about 0.03 electron. A positive imbalance makes Vzz more positive, but uneven p orbitals, which aren't counted, often outweigh it.", "The remaining notes are on the crystal's structure and ground state.", "The crystal's relaxation began in space group P6/mmm with 6 atoms in the primitive cell, and didn't keep that symmetry."]}, "run_times": {"this_property": ["r²SCAN single point with electric field gradients, 2 runs (6 atoms, spin-polarised): 70 s (2,720 k-points) and 2.1 min (5,760 k-points) on 16 vCPUs (Intel Xeon).", "r²SCAN single point (6 atoms, 1,248 k-points, spin-polarised): 1.8 min on 4 vCPUs (Intel Xeon).", "Together these used 60 vCPU-minutes."]}}